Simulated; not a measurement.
{"formula": "AgZnPO4", "space_group": "P2_1", "property": "point defect", "of": {"defect": "interstitial Ag"}, "method": {"name": "DD-RSH-CAM supercell at one k-point, with the atoms held where r²SCAN left them after a search in PBEsol, and corrected for its size", "program": "VASP 6.6.1, with our DFT code for the band gap and the permittivities, and pydefect 0.10.1 for the correction"}, "notes": ["Charges from +3 to −1 were calculated, in a supercell of 56 atoms whose images lie 9.7 Å apart. There, at one mean-value k-point, away from Γ, VASP relaxed ten defect structures with PBEsol, and then, with r²SCAN, the best at each charge that the defect held. A relaxation stops, often at its first step in the second functional, once it is predicted to gain under 4 meV more in the first or 8 meV in the second, and that gain is counted. One that runs out of steps may have up to 50 meV left. The size correction (after Kumagai and Oba) uses a static permittivity of 8.0 to 8.6 by axis.", "VASP then ran DD-RSH-CAM on four of the defect's structures and on the perfect cell, with the atoms held. Those are the states that were stable in r²SCAN or might become so, with any other spin that lay lowest in PBEsol but that neither of the two could hold, and the hybrid hasn't tested any other charge. The valence-band top is the perfect cell's highest level, moved by r²SCAN's step from its k-point to the true top, and the gap of 6.2 eV is DD-RSH-CAM's by our DFT code. DD-RSH-CAM's share of exact exchange falls from 100% at short range to 32% at long range, which is the inverse of the crystal's electronic permittivity, and is half way between at 0.3 Å.", "Where Ag has a partly filled d or f shell, its levels are less sure, since its structures and spins come from semilocal functionals, and a hybrid too can misplace such a shell.", "Only its likeliest places were calculated, so a lower one may have been missed. Only the nearest neighbours are listed, so longer bonds may be left out.", "In our tests on nine oxides of Zn, Cd or main-group metals, DD-RSH-CAM's gap was always wider than the measured one, by 0.7 eV on average. So this gap may be too wide, and levels may lie nearer one edge or both than is given.", "The remaining notes are on the crystal's structure and ground state.", "r²SCAN puts Cu's and Ag's filled d levels too high, so such a compound's gap is typically 0.8 to 1.5 eV too narrow, and can close."], "caution": "Some of these results are doubtful; see the notes after them.", "structure": {"cell": {"a": 5.009, "b": 8.322, "c": 8.889, "beta": 90.42}, "sites": [["Ag", "2a", 0.0392, 0, -0.0018], ["Ag", "2a", 0.459, 0.0055, 0.5073], ["Zn", "2a", 0.0555, 0.6927, 0.6689], ["Zn", "2a", 0.4785, 0.6879, 0.171], ["P", "2a", 0.0211, 0.3098, 0.6652], ["P", "2a", 0.4368, 0.2979, 0.1655], ["O", "2a", 0.1574, 0.7789, 0.474], ["O", "2a", 0.1641, 0.8195, 0.1967], ["O", "2a", 0.1734, 0.4703, 0.6519], ["O", "2a", 0.2301, 0.1745, 0.6821], ["O", "2a", 0.2565, 0.798, 0.8266], ["O", "2a", 0.3243, 0.2101, 0.3039], ["O", "2a", 0.3289, 0.4717, 0.163], ["O", "2a", 0.3403, 0.2139, 0.0199]], "relaxed_in": "r²SCAN", "starting_structure": "a calculated one from the Alexandria database"}, "values": {"host_band_gap_eV": 6.18, "stable_charges": [1, -1], "transition_levels": [{"charges": "+1/-1", "above_valence_band_eV": 5.01, "below_conduction_band_eV": 1.16}]}, "ground_state": {"method": "r²SCAN", "program": "our DFT code", "energy_above_hull_meV_per_atom": 9, "magnetic_order": "none"}, "notes_on_the_results": {"notes": ["As the Fermi level rises through the gap, the defect's charge goes from +1 to −1. (+1/−1) lies 5.01 eV above the valence-band top and 1.16 eV below the conduction-band bottom. It takes more than one electron at once (negative U), and there the charge 0 lies 0.21 eV higher.", "Counting from the valence-band top, the study from r²SCAN's energies, in HSE06's gap of 3.9 eV, has (+1/0) at 2.99 eV; (0/−1) at 3.04 eV. That puts (+1/0) 0.91 eV and (0/−1) 0.85 eV below HSE06's conduction-band bottom. That study's energy at a charge of 0 isn't plain r²SCAN's, whose self-interaction tends to spread a carrier. The trapped electron's energy is taken from its orbital, as calculated in the same structure without that carrier. Not all of that study's levels are settled.", "At a charge of +1, it has 6 O at 2.32 to 2.70 Å, 1 Zn at 2.71 Å, 1 P at 2.81 Å and 1 Ag at 2.82 Å. At a charge of −1, it has 3 O at 2.42 to 2.46 Å, 2 Zn at 2.56 to 2.77 Å, 2 Ag at 2.69 Å and 1 P at 2.95 Å, and 2 O atoms have moved 0.9 to 1.2 Å off their sites.", "At a charge of −1, DD-RSH-CAM leaves a force of 0.8 eV/Å, net of any in the perfect cell, on an atom, so that state might gain up to some tenths of an eV by relaxing. With self-interaction taken out, the study in r²SCAN traps an electron 0.91 eV from the conduction-band bottom, at a charge of 0. Methods can differ by half an eV or more on such a carrier, even on one structure.", "The remaining notes are on the crystal's structure and ground state.", "The crystal lies 9 meV per atom above another structure of this formula, a measured one (COD 2228075) in space group P2_1/c."], "on_the_method": {"known_error": "This sort of defect wasn't checked systematically, but donors' levels deeper than 0.1 eV were 0.4 eV from measured ones on average, and anion vacancies' 0.2 eV."}}, "run_times": {"this_property": ["Our DFT code, r²SCAN DFPT permittivity and Born charges with their ground state (28 atoms, 54 k-points, further k-points of its own for the field's response): 1.9 min on 16 vCPUs (Intel Xeon).", "Our DFT code, RPA@r²SCAN dielectric matrix at one q-point with its ground state (28 atoms, 2 k-points, 1,546 empty bands, 150 eV screening cutoff): 1.8 min on 16 vCPUs (Intel Xeon).", "Our DFT code, DD-RSH-CAM single point (28 atoms, 45 k-points): 5.7 min on 16 vCPUs (Intel Xeon).", "Our DFT code, DD-RSH-CAM's screened stand-in single point with band energies (28 atoms, 45 k-points, bands at 4 k-points): 6.3 min on 16 vCPUs (Intel Xeon).", "Our DFT code, r²SCAN single point (28 atoms, 24 k-points): 37 s on 4 vCPUs (Intel Xeon).", "Our DFT code, HSE06 single point with band energies (28 atoms, 45 k-points, bands at 4 k-points): 10 min on 16 vCPUs (Intel Xeon).", "Our DFT code, r²SCAN single point with band energies (28 atoms, 54 k-points, bands at 4 k-points): 16 s on 16 vCPUs (Intel Xeon).", "Our DFT code, r²SCAN DFPT Γ-point phonons, permittivity and Born charges with their ground state (28 atoms, 54 k-points, further k-points of its own for the field's response): 5.4 min on 16 vCPUs (Intel Xeon).", "pydefect, finite-size charge corrections, 16 runs: 2 to 4 s each on 4 vCPUs, summing to 36 s.", "Its runs, timed or not, include those on the perfect crystal, and the semilocal search for the defect's structures."]}}